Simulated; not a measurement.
{"material": "amorphous Be₀.₈Hf₀.₂O₁.₂ on GaN", "family": "amorphous insulators on GaN and silicon carbide", "design": {"channel": "GaN", "host": "Be", "guest": "Hf", "share": 0.2, "nitrogen": 0}, "what": "one cell of amorphous Be₀.₈Hf₀.₂O₁.₂", "formula": "Be48Hf12O72", "method": "Quenched from the melt with the learned potential PET-MAD, which also gave the vibrations, and relaxed with its cell in r²SCAN (our DFT code). The gap with vibrations is from one snapshot, so its difference from the gap at rest is noisy. A gap is at Γ. It passes over one filled level for every 20 anions, and up to as many empty ones that are spread over fewer than ten atoms. The optical permittivity is from r²SCAN in VASP.", "check_against_measurements": {"summary": "Barriers for holes were compared with 18 photoemission values from three groups, mostly of simple oxides on GaN. A change of insulator within one group's values was 0.63 eV off, against 1.03 eV for predicting no change, but among the metal oxides alone it was hardly better than predicting no change. Barriers for electrons failed the same check (1.6 eV off, no better than no change), and oxynitrides, the interface's own dipole and the other properties are unchecked.", "properties": {"barrier for holes": {"bar": "missed, with an error in a change of 0.63 eV, where 0.5 was allowed and predicting no change gives 1.03", "least_change_taken_as_resolved": "0.65 eV"}}, "failed": {"barrier for electrons": "an error in a change of 1.63 eV, against a bar of 0.50 and 1.60 for predicting no change"}}, "known_limit": "Against 12 measured cases on GaN and SiC, ten of this method's conduction edges were within about 0.8 eV, as often high as low. MgO's was about 3 eV too low, and that of an oxide of Al and Ti 1.5 eV too high. So a change in the barrier for electrons between insulators was no better than predicting none.", "caveats": ["By our own rule, a cell is partly crystallised if its cations' strongest Bragg peak is over half a perfect crystal's. Glassy ones have 0.15 to 0.4 of it, and some lie between.", "The hybrid's gaps of these glasses can miss those of real films by about 2 eV either way. Silica's is 9.9 eV against a measured 8.9 (Afanas'ev and Stesmans, 2000), and MgO's barriers on GaN are 2.3 eV for holes and 0.1 for electrons, against a measured 1.2 and 2.8 (Supardan and colleagues, 2019)."], "quench_ps": 15.0, "partly_crystallised": false, "density_g_cm3": 4.811, "optical_permittivity_zz": 3.181, "gap_ev": {"r2scan": 5.197, "hse06": 6.415, "dielectric_dependent_pbe0": 7.84, "dielectric_dependent_pbe0_with_vibrations": 7.342}, "cations": {"Be": {"anions_around": 3.583, "median_bond_angstrom": 1.606}, "Hf": {"anions_around": 6.417, "median_bond_angstrom": 2.103}}, "largest_force_left_ev_angstrom": 0.044, "structure_from_learned_potential": {"lattice_angstrom": [[10.895, 0.0, 0.0], [0.0, 10.895, 0.0], [0.0, 0.0, 10.895]], "sites_fractional": [["Be", 0.8903, 0.9439, 0.0823], ["Be", 0.4481, 0.2568, 0.8198], ["Be", 0.4431, 0.2355, 0.6209], ["O", 0.0964, 0.1587, 0.1282], ["O", 0.731, 0.3412, 0.5348], ["Be", 0.8011, 0.6916, 0.0944], ["Be", 0.7371, 0.7818, 0.3198], ["Be", 0.4749, 0.985, 0.1744], ["Be", 0.3504, 0.3518, 0.9987], ["O", 0.9831, 0.3066, 0.4909], ["O", 0.863, 0.8118, 0.627], ["Be", 0.1104, 0.8761, 0.9304], ["O", 0.7983, 0.4904, 0.8654], ["O", 0.3054, 0.1932, 0.6031], ["O", 0.8192, 0.8266, 0.0551], ["O", 0.419, 0.9142, 0.7101], ["O", 0.3733, 0.0426, 0.0832], ["O", 0.0176, 0.9603, 0.995], ["Be", 0.7821, 0.5858, 0.3844], ["Hf", 0.2626, 0.1398, 0.2129], ["Be", 0.9265, 0.5264, 0.7741], ["O", 0.4777, 0.3143, 0.9478], ["Be", 0.8053, 0.2182, 0.983], ["O", 0.3147, 0.6695, 0.5784], ["O", 0.6522, 0.452, 0.0642], ["Be", 0.9931, 0.4879, 0.3937], ["Hf", 0.296, 0.5939, 0.4137], ["O", 0.6896, 0.4869, 0.3085], ["O", 0.2391, 0.7458, 0.3332], ["Hf", 0.4175, 0.5443, 0.6845], ["O", 0.3211, 0.3042, 0.1342], ["Hf", 0.3994, 0.9856, 0.9042], ["O", 0.3046, 0.4411, 0.5411], ["Be", 0.843, 0.4255, 0.5527], ["Hf", 0.8005, 0.386, 0.1835], ["Hf", 0.6613, 0.8626, 0.9699], ["Be", 0.0543, 0.8643, 0.2451], ["Be", 0.9876, 0.7574, 0.6523], ["O", 0.3618, 0.4359, 0.3277], ["O", 0.3908, 0.362, 0.7261], ["Be", 0.0514, 0.64, 0.8663], ["Be", 0.9201, 0.9527, 0.3598], ["O", 0.4077, 0.8841, 0.2626], ["O", 0.9047, 0.4082, 0.6879], ["Be", 0.138, 0.8857, 0.4838], ["Be", 0.0635, 0.0182, 0.1284], ["O", 0.4216, 0.0989, 0.3287], ["O", 0.684, 0.2338, 0.0713], ["O", 0.0503, 0.7107, 0.1986], ["Be", 0.6686, 0.5465, 0.948], ["Be", 0.5209, 0.1598, 0.4069], ["Be", 0.5983, 0.6846, 0.7668], ["O", 0.1308, 0.2795, 0.9253], ["Be", 0.6955, 0.0944, 0.092], ["Hf", 0.6905, 0.0937, 0.7448], ["Be", 0.9685, 0.0836, 0.6639], ["O", 0.2786, 0.4698, 0.9503], ["Be", 0.1517, 0.4195, 0.9062], ["O", 0.1401, 0.3388, 0.6949], ["O", 0.9482, 0.9563, 0.2113], ["Be", 0.2288, 0.1021, 0.5129], ["O", 0.0928, 0.737, 0.9522], ["O", 0.0946, 0.1081, 0.5964], ["Be", 0.6007, 0.3821, 0.5165], ["O", 0.4322, 0.5373, 0.1283], ["O", 0.8809, 0.5311, 0.4724], ["Be", 0.5036, 0.8012, 0.3409], ["O", 0.0034, 0.0919, 0.8029], ["O", 0.5506, 0.5056, 0.5579], ["Be", 0.5763, 0.6442, 0.5077], ["Be", 0.8082, 0.3645, 0.7934], ["O", 0.8268, 0.0734, 0.025], ["Be", 0.593, 0.3281, 0.0225], ["Be", 0.7901, 0.7963, 0.5124], ["O", 0.5137, 0.8935, 0.4634], ["O", 0.3384, 0.1505, 0.845], ["O", 0.5396, 0.5754, 0.8449], ["Hf", 0.5881, 0.6011, 0.2084], ["O", 0.6966, 0.7643, 0.8135], ["O", 0.2205, 0.9202, 0.8501], ["O", 0.7814, 0.896, 0.405], ["O", 0.0369, 0.8451, 0.3887], ["Be", 0.7687, 0.8566, 0.7262], ["O", 0.6097, 0.99, 0.1226], ["O", 0.4704, 0.8113, 0.9621], ["O", 0.6428, 0.1021, 0.4457], ["O", 0.9118, 0.3226, 0.0304], ["O", 0.8368, 0.1153, 0.6278], ["O", 0.7968, 0.2437, 0.2825], ["Be", 0.9096, 0.4729, 0.9726], ["Be", 0.3906, 0.9604, 0.3976], ["O", 0.9519, 0.4672, 0.2582], ["O", 0.9919, 0.649, 0.7408], ["Be", 0.2713, 0.3386, 0.635], ["Be", 0.0992, 0.7052, 0.3414], ["Be", 0.0551, 0.1758, 0.449], ["O", 0.6602, 0.6688, 0.04], ["O", 0.882, 0.5716, 0.0707], ["O", 0.5382, 0.7117, 0.6405], ["Be", 0.6491, 0.9613, 0.4788], ["Be", 0.0443, 0.2516, 0.0343], ["O", 0.6592, 0.9341, 0.6311], ["O", 0.9521, 0.0821, 0.411], ["O", 0.1745, 0.9409, 0.1956], ["O", 0.1069, 0.8284, 0.6141], ["O", 0.8198, 0.6772, 0.2581], ["Hf", 0.3802, 0.6435, 0.9765], ["O", 0.3107, 0.6648, 0.8042], ["Hf", 0.2719, 0.8117, 0.6948], ["Hf", 0.8086, 0.188, 0.4522], ["O", 0.4799, 0.6558, 0.3779], ["Be", 0.9422, 0.6033, 0.1995], ["Be", 0.9172, 0.0224, 0.8986], ["O", 0.7707, 0.2395, 0.8411], ["O", 0.1094, 0.5731, 0.4034], ["Be", 0.3797, 0.3673, 0.4446], ["O", 0.0323, 0.4995, 0.8944], ["O", 0.2744, 0.7324, 0.0975], ["Be", 0.2806, 0.8289, 0.2183], ["O", 0.7076, 0.6901, 0.4608], ["Be", 0.5262, 0.8648, 0.6182], ["Be", 0.1351, 0.7155, 0.085], ["Be", 0.0199, 0.3461, 0.6222], ["O", 0.8057, 0.958, 0.8282], ["O", 0.2651, 0.959, 0.4844], ["Be", 0.3674, 0.4239, 0.1927], ["O", 0.4919, 0.2846, 0.4825], ["O", 0.6146, 0.7792, 0.2502], ["O", 0.187, 0.1702, 0.3832], ["O", 0.5405, 0.1958, 0.7138], ["O", 0.5805, 0.0161, 0.8809], ["Hf", 0.1688, 0.1705, 0.773]]}, "structure_after_r2scan": {"lattice_angstrom": [[10.891, -0.173, 0.217], [-0.173, 10.792, -0.097], [0.217, -0.097, 10.95]], "sites_fractional": [["Be", 0.8901, 0.9521, 0.0854], ["Be", 0.4525, 0.2553, 0.814], ["Be", 0.446, 0.2341, 0.6182], ["O", 0.0987, 0.1626, 0.1355], ["O", 0.7317, 0.3449, 0.542], ["Be", 0.8005, 0.7073, 0.1082], ["Be", 0.7342, 0.7818, 0.3294], ["Be", 0.4757, 0.9938, 0.1825], ["Be", 0.3597, 0.3458, 0.9926], ["O", 0.9931, 0.317, 0.4857], ["O", 0.862, 0.8043, 0.6309], ["Be", 0.1017, 0.8791, 0.9333], ["O", 0.8161, 0.4895, 0.8743], ["O", 0.3081, 0.1835, 0.6042], ["O", 0.8169, 0.8354, 0.0542], ["O", 0.4102, 0.9078, 0.7096], ["O", 0.377, 0.0411, 0.0842], ["O", 0.0168, 0.9713, 0.9971], ["Be", 0.7767, 0.5858, 0.3892], ["Hf", 0.265, 0.1399, 0.2102], ["Be", 0.9464, 0.5311, 0.7818], ["O", 0.4898, 0.3175, 0.9385], ["Be", 0.8085, 0.2209, 0.9818], ["O", 0.3029, 0.6629, 0.583], ["O", 0.6583, 0.4519, 0.0765], ["Be", 0.9871, 0.48, 0.396], ["Hf", 0.2889, 0.5892, 0.4147], ["O", 0.683, 0.4864, 0.3154], ["O", 0.2381, 0.74, 0.3311], ["Hf", 0.4093, 0.5399, 0.6757], ["O", 0.3273, 0.3023, 0.1275], ["Hf", 0.3962, 0.9833, 0.9066], ["O", 0.3005, 0.4304, 0.5348], ["Be", 0.8394, 0.4369, 0.5638], ["Hf", 0.7947, 0.3799, 0.1902], ["Hf", 0.6585, 0.8623, 0.9704], ["Be", 0.0525, 0.8635, 0.2464], ["Be", 0.9887, 0.7569, 0.6531], ["O", 0.3652, 0.4344, 0.3228], ["O", 0.3938, 0.3558, 0.7174], ["Be", 0.0994, 0.642, 0.8554], ["Be", 0.9207, 0.957, 0.3613], ["O", 0.4084, 0.88, 0.2609], ["O", 0.9117, 0.4148, 0.6879], ["Be", 0.1383, 0.8895, 0.4797], ["Be", 0.0645, 0.02, 0.1322], ["O", 0.4359, 0.0972, 0.315], ["O", 0.6838, 0.2357, 0.0707], ["O", 0.0468, 0.7084, 0.2017], ["Be", 0.7366, 0.5489, 0.992], ["Be", 0.529, 0.1593, 0.4012], ["Be", 0.5794, 0.6897, 0.7633], ["O", 0.1266, 0.2674, 0.9226], ["Be", 0.6967, 0.0969, 0.094], ["Hf", 0.6882, 0.0924, 0.7438], ["Be", 0.9692, 0.0807, 0.6579], ["O", 0.2839, 0.4558, 0.9453], ["Be", 0.1574, 0.4076, 0.9001], ["O", 0.1412, 0.3313, 0.6966], ["O", 0.9479, 0.9549, 0.2134], ["Be", 0.2303, 0.1033, 0.5077], ["O", 0.0782, 0.7418, 0.9581], ["O", 0.0936, 0.1089, 0.5868], ["Be", 0.6034, 0.3841, 0.5098], ["O", 0.4287, 0.5425, 0.1244], ["O", 0.8743, 0.5346, 0.4731], ["Be", 0.5011, 0.8019, 0.341], ["O", 0.0012, 0.0803, 0.7947], ["O", 0.5482, 0.5056, 0.5545], ["Be", 0.5705, 0.6461, 0.5054], ["Be", 0.8171, 0.3666, 0.7963], ["O", 0.8288, 0.0789, 0.0252], ["Be", 0.5991, 0.3304, 0.0182], ["Be", 0.7834, 0.8045, 0.521], ["O", 0.5102, 0.8968, 0.462], ["O", 0.3402, 0.1507, 0.8479], ["O", 0.4984, 0.5877, 0.829], ["Hf", 0.5839, 0.5991, 0.2119], ["O", 0.6865, 0.7577, 0.8125], ["O", 0.2118, 0.928, 0.8491], ["O", 0.782, 0.9012, 0.4105], ["O", 0.0355, 0.8476, 0.3893], ["Be", 0.7676, 0.8491, 0.7321], ["O", 0.6096, 0.99, 0.1224], ["O", 0.4671, 0.8083, 0.9582], ["O", 0.6443, 0.1043, 0.4521], ["O", 0.9168, 0.324, 0.0347], ["O", 0.839, 0.1139, 0.6254], ["O", 0.7855, 0.2359, 0.2855], ["Be", 0.9285, 0.4702, 0.9767], ["Be", 0.3914, 0.9605, 0.392], ["O", 0.9454, 0.4679, 0.2584], ["O", 0.0129, 0.6527, 0.7407], ["Be", 0.2719, 0.3289, 0.6319], ["Be", 0.0978, 0.7007, 0.3405], ["Be", 0.0625, 0.1831, 0.4468], ["O", 0.6659, 0.6699, 0.0467], ["O", 0.8734, 0.5714, 0.0706], ["O", 0.5287, 0.7139, 0.6346], ["Be", 0.6476, 0.9634, 0.4793], ["Be", 0.045, 0.247, 0.0388], ["O", 0.6573, 0.9294, 0.6291], ["O", 0.9564, 0.0917, 0.404], ["O", 0.1744, 0.9425, 0.1952], ["O", 0.1061, 0.8364, 0.6106], ["O", 0.8167, 0.6807, 0.258], ["Hf", 0.372, 0.6367, 0.971], ["O", 0.2581, 0.661, 0.8187], ["Hf", 0.2577, 0.8067, 0.6999], ["Hf", 0.8125, 0.1921, 0.4556], ["O", 0.4753, 0.6557, 0.3814], ["Be", 0.935, 0.6039, 0.2022], ["Be", 0.9139, 0.0212, 0.8979], ["O", 0.7751, 0.2401, 0.842], ["O", 0.1038, 0.5686, 0.4041], ["Be", 0.3799, 0.3608, 0.4363], ["O", 0.0493, 0.4996, 0.8936], ["O", 0.2669, 0.7326, 0.0934], ["Be", 0.2809, 0.8245, 0.2161], ["O", 0.7042, 0.6946, 0.4612], ["Be", 0.5186, 0.864, 0.615], ["Be", 0.128, 0.7185, 0.0827], ["Be", 0.0266, 0.3505, 0.6203], ["O", 0.7984, 0.9556, 0.8315], ["O", 0.2649, 0.9642, 0.4711], ["Be", 0.3662, 0.4254, 0.1875], ["O", 0.4938, 0.2841, 0.4756], ["O", 0.6168, 0.7795, 0.2551], ["O", 0.1992, 0.1803, 0.3835], ["O", 0.5431, 0.1916, 0.7069], ["O", 0.5769, 0.0163, 0.8812], ["Hf", 0.1713, 0.1581, 0.7718]]}, "run_times": ["r²SCAN and HSE06 on the channel's crystal in our DFT code (4 atoms): 11 s on 16 vCPUs (Intel Xeon).", "melt, quench and vibrations of the glass with PET-MAD, 6 runs (132 atoms): 2,787 to 2,950 s each on 4 vCPUs (AMD EPYC).", "r²SCAN relaxation of the glass in our DFT code, 6 runs (132 atoms): 144 to 952 s each on 16 vCPUs (AMD EPYC, Intel Xeon).", "levels of the glass in our DFT code, once with HSE06 and twice with dielectric-dependent PBE0, 6 runs (132 atoms): 293 to 838 s each on 16 vCPUs (AMD EPYC, Intel Xeon).", "melt and quench of the insulator on the channel with PET-MAD, 10 runs (320 atoms): 1,112 to 2,140 s each on 16 vCPUs (AMD EPYC, Intel Xeon).", "r²SCAN relaxation of the stack in our DFT code, 10 runs (410 atoms): 346 to 1,168 s each on 16 vCPUs (AMD EPYC, Intel Xeon)."]}